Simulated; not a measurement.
{"formula": "BiOI", "space_group": "P4/nmm", "property": "the optical frequencies, with the atoms that move in each", "method": {"name": "lattice dynamics at Γ, starting from the crystal as relaxed in r²SCAN+rVV10", "program": "our DFT code", "run_in": "r²SCAN+rVV10", "as_run": ["Our DFT code calculated the vibrations at Γ from displacements in r²SCAN+rVV10, for the relaxed crystal."], "in_general": "The harmonic frequencies at the zone centre of the primitive cell are calculated in the ground state's own method and magnetic order, for a metal or an insulator. They leave out the longitudinal shift, anharmonicity and the rest of the zone, so they can't show that a crystal is stable. Against 15 or more crystals' measurements, r²SCAN's and HSE06's highest frequency was typically 2 or 3% off, more if soft. Our DFT code gives the force constants, or VASP the forces on displaced atoms, from which our own scripts take them. The scripts impose the crystal's symmetry and the acoustic sum rule, and find the modes."}, "notes": ["Our DFT code calculated the vibrations at Γ from displacements in r²SCAN+rVV10, for the relaxed crystal."], "structure": {"origin_choice": 2, "cell": {"a": 3.99, "c": 9.239}, "sites": [["Bi", "2c", 0.25, 0.25, 0.1319], ["O", "2a", 0.75, 0.25, 0], ["I", "2c", 0.25, 0.25, 0.6689]], "relaxed_in": "r²SCAN+rVV10", "starting_structure": "a measured one from the Crystallography Open Database"}, "values": {"lowest_optical_vibration_at_Γ_in_cm⁻¹": 46, "highest_vibration_at_Γ_without_the_longitudinal_shift_in_cm⁻¹": 448}, "notes_on_the_results": {"notes": ["Optical vibrations at Γ in cm⁻¹, each with the element that has the largest share of its kinetic energy: 46 (×2, 61% I), 59 (×2, 63% I), 65 (×2, 63% Bi), 90 (93% I), 96 (64% I), 155 (93% Bi), 246 (×2, 95% O), 366 (100% O), 402 (×2, 100% O), 448 (95% O). In a polar crystal these are the transverse frequencies.", "Each element's frequency in cm⁻¹, if one of its atoms moved in every primitive cell, all in step, with the other atoms held, as a root mean square over sites and directions: Bi 90, O 356 and I 70. That leaves out the forces between an atom and its own copies, the nearest 4.0 Å away, so an atom that moved alone could be far faster. The root mean square of all the frequencies at Γ, with the three acoustic ones as zero, is 216 cm⁻¹."]}, "run_times": {"this_calculation": ["Our DFT code, r²SCAN+rVV10 finite-difference Γ-point phonons with their ground state (6 atoms, 100 k-points): 25 s on 16 vCPUs (Intel Xeon)."]}}